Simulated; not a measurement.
{"formula": "BaCaAu4Bi2", "space_group": "R-3m", "property": "orbital make-up of the electronic states", "method": {"name": "r²SCAN+rVV10, with Löwdin's projections of the states", "program": "our DFT code", "known_error": "In our tests on 61 crystals, our DFT code and VASP agreed within 0.05 eV on a centre and 1 point on a share nine times in ten, but another choice of orbitals often changes a share by 10 to 60% of itself, and typically moves a centre by 0.1 eV, or by 0.3 for an early metal's d and 0.7 for a metal's p."}, "notes": ["Our DFT code projects the states on free atoms' orbitals, made orthogonal by Löwdin's method, and our own script averages over energy, so counts and shares are approximate.", "A shell's centre is the mean energy of the middle 80% of its filled states, over all its element's atoms, and its marks are the means around their 10% and 90% points. Its count includes its share of the bonds, so a formally empty shell has one too.", "Energies are from the Fermi level, and states are counted down to −12 eV, or −17 for Ba 5p, Bi 6s and Bi 6p. A shell may have gaps between its marks, so its centre is a mean and needn't be a level. Weight in a distant band can pull a mark far out, and the centre too.", "Densities of states are of both spins, and are converged to about 5%, except beside narrow peaks and in dips. Those at the Fermi level are averaged over about 0.1 eV, so beside a steep edge they take in its tail.", "The rest of the states lies in shells that aren't named, such as most elements' outer s, or in no orbital, as between the atoms. Most metals' empty p shells aren't projected on, so their neighbours' counts and shares take in part of that weight.", "The empty d shells of Ba and Ca are projected on for the shares, and not for the counts.", "The d shells of Ba and Ca are wide enough to take in part of the neighbours' states, so their weight at the Fermi level can be too high.", "These states are calculated without spin–orbit coupling, which would split Au 5d, Ba 5p and Bi 6p."], "structure": {"cell": {"a": 5.034, "c": 27.338}, "sites": [["Ba", "3a", 0, 0, 0], ["Ca", "3b", 0, 0, 0.5], ["Au", "6c", 0, 0, 0.1345], ["Au", "6c", 0, 0, 0.393], ["Bi", "6c", 0, 0, 0.2446]], "relaxed_in": "r²SCAN+rVV10", "starting_structure": "a calculated one from the Alexandria database"}, "values": {"filled_shells": {"Ba 5p": {"electrons_per_atom": 6.0, "centre_eV": -13.57, "lower_mark_eV": -13.7, "upper_mark_eV": -12.8}, "Au 5d": {"electrons_per_atom": 9.8, "centre_eV": -4.44, "lower_mark_eV": -5.3, "upper_mark_eV": -3.5}, "Bi 6s": {"electrons_per_atom": 1.9, "centre_eV": -11.17, "lower_mark_eV": -11.9, "upper_mark_eV": -5.4}, "Bi 6p": {"electrons_per_atom": 3.8, "centre_eV": -3.15, "lower_mark_eV": -5.9, "upper_mark_eV": -0.5}}, "states_at_the_fermi_level_per_eV_per_atom": 0.42, "mean_states_per_eV_per_atom_in_ranges_from_the_fermi_level": {"−1.5 to 0 eV": 0.39, "−0.3 to 0 eV": 0.4, "0 to 0.3 eV": 0.45, "0 to 1.5 eV": 0.4}, "shares_at_the_fermi_level_percent": {"Bi 6p": 37, "Ba 5d": 15, "Au 5d": 10, "Ca 3d": 7, "Bi 6s": 2, "the rest": 30}, "states_at_the_fermi_level_per_eV_per_atom_of_its_element": {"Ba 5d": 0.49, "Ca 3d": 0.23, "Au 5d": 0.081, "Bi 6s": 0.032, "Bi 6p": 0.63}}, "ground_state": {"method": "r²SCAN+rVV10", "program": "our DFT code", "energy_above_hull_meV_per_atom": 136, "magnetic_order": "none"}, "notes_on_the_results": {"notes": ["Within 1.5 eV of the Fermi level the density of states, per eV and atom and averaged over about 0.1 eV, is highest (0.61) at +1.25 eV. Within 1.5 eV of the Fermi level it is lowest (0.25) at +0.70 eV."]}, "run_times": {"this_property": ["Our DFT code, r²SCAN+rVV10 single point with density of states, 2 runs (8 atoms, 8×8×8 k-mesh, 15×15×15 k-mesh for the density of states): 23 s each on 16 vCPUs (AMD EPYC).", "Of these, the runs added for the analysis of the shells (methods run: r²SCAN+rVV10) used 6.1 vCPU-minutes.", "Of these, the runs added for the analysis of the Fermi level (methods run: r²SCAN+rVV10) used 6.1 vCPU-minutes.", "A calculation may also rest on runs that weren't added for it."]}}